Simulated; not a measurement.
{"title": "First ligand exchange, on amorphous SiO₂ with 4.1 OH per nm²: SiH(NMe₂)₃ binds at O–H and loses NMe₂ as HNMe₂", "sort": "first ligand exchange", "process": "Steps of this sort occur in a precursor's half-cycle of atomic layer deposition. These molecules and this surface are one of many combinations that were calculated for comparison, and need not be a working process.", "equation": "O–H* + SiH(NMe₂)₃ → O–SiH(NMe₂)₂* + HNMe₂", "notation": "A star marks what is bound to the surface. NMe₂ is dimethylamido.", "surface": "amorphous SiO₂ with 4.1 OH per nm²", "molecules": ["SiH(NMe₂)₃, tris(dimethylamino)silane (3DMAS)", "HNMe₂, dimethylamine"], "series": [{"series": "on several surfaces: SiH(NMe₂)₃ binds at X–H and loses NMe₂ as HNMe₂", "what_changes": "the surface", "here": "amorphous SiO₂ with 4.1 OH per nm²"}, {"series": "on amorphous SiO₂ with 4.1 OH per nm²: SiHL₃ binds at O–H and loses L as HL", "what_changes": "the ligand L", "here": "NMe₂"}, {"series": "on amorphous SiO₂ with 4.1 OH per nm²: a precursor of Si binds at O–H and loses NMe₂ as HNMe₂", "what_changes": "the rest of the precursor", "here": "SiH(NMe₂)₃"}, {"series": "on amorphous SiO₂ with 4.1 OH per nm²: SiH(NMe₂)₃ binds at O–H and loses L as HL", "what_changes": "which ligand L reacts", "here": "NMe₂"}, {"series": "on amorphous SiO₂ with 4.1 OH per nm²: SiH(NMe₂)₃ loses one NMe₂ after another, the first as it arrives from the gas", "what_changes": "the number of ligands already lost", "here": 0}], "method": {"slab": "The slab was cut from a glass that the learned potential PET-MAD-S 1.6 quenched from the melt, and that r²SCAN+rVV10 relaxed to zero stress. Its lower part is held, and the cut bonds there are capped with H or OH. That potential chose which silanols to condense, and annealed the top, and r²SCAN+rVV10 then chose among several forms. This is one patch of 1.5 nm² of one glass, whose sites differ from each other and from other patches'. It has strained small rings, and hollows about 5 Å deep. For this record DFT relaxed all but the 34 held atoms of the slab's 101 (Si₂₉H₁₂O₆₀), in a periodic cell of 12.05 by 12.04 Å at 91° (1.45 nm²) that is 27.5 Å high.", "dft": "Plane-wave PAW DFT in our DFT code, with a cutoff of 540 eV (around which the plane waves fade out), the Γ point alone, Gaussian smearing of 0.01 eV and a dipole correction. Each gas is one molecule in a box, at the same cutoff. Structures were converged on r²SCAN+rVV10's own forces, to 0.03 eV/Å unless a doubt says otherwise, by our optimiser, in which a learned potential only chooses the next point. Each energy is then a single point with a search for lower electronic states, magnetic ones included. The values in HSE06-D3(BJ), rev-vdW-DF2, RPBE and ωB97M-V are such single points on r²SCAN+rVV10's structures, and not those methods' own minima or saddles. RPBE has no dispersion term, so can put a state that dispersion binds, as it does a large adsorbed molecule, far too high.", "search": "Paths were searched with the potential PET-MAD (PET-MAD-S 1.6, learned from r²SCAN without spin), with D3(BJ) added. From 14 choices of reacting atoms it relaxed 269 poses with the bonds half made, tried to climb from 33 of them to saddles, and drove the bonds from 20 other starts, and found 48 paths, repeats included. The choices were of these sorts: at an OH bonded to one Si, with that group's own hydrogen; at an OH bonded to one Si, whose proton is passed on by an OH bonded to one Si. A second learned potential made 189 further searches for saddles and relaxed 200 poses of the adsorbed gas. 6 of the lowest paths were then tried in DFT. The record gives one that runs downhill from the gas if there is one, and otherwise the lowest, preferring those without side reactions. Each saddle has a negative curvature in DFT, and was followed down on both sides. A lower path, or another reaction altogether, may exist. Any barrier between the gas and the path's start wasn't searched for in DFT.", "zero_point_terms": "They are harmonic, from the vibrations of 19 atoms at and around the reacting bonds, with all the others held. Each is for r²SCAN+rVV10's own states, and needn't suit a method whose value is between others. None is given for a value whose free molecule isn't wholly among those atoms.", "warnings": "The optimiser's points go through the program's interface for dynamics, which can warn of a trajectory's energy whenever the search jumps to an unrelated structure. A real change of electronic state at a given structure shows against its single point, and is then listed as a doubt."}, "known_errors": ["This sort of step missed our check against measurements. Against 4 measured apparent activation energies, of silanes with silica's OH and of water with Al–CH₃, with zero-point terms added, r²SCAN+rVV10 was off by 0.27 eV on average (31% of their mean size), and too low in 2. On the same structures the error was 0.26 eV (30%) in HSE06-D3(BJ), 0.28 eV (33%) in rev-vdW-DF2, 0.48 eV (56%) in RPBE. Of 5 differences over 0.3 eV between those cases, r²SCAN+rVV10 had the right sign in 3, and was off by 0.45 eV (55%) on average. One reference was measured in supercritical CO₂, and one is our slope through two measured rates. No barrier of a metal precursor, or on a nitride, was checked. As a rough test of energies, one molecule's ligand exchanges in r²SCAN+rVV10 released this share of a whole cycle's measured heat, which includes the film's condensation: 72% for Al₂O₃.", "In 97 random steps of this kind, searched with one potential, a second search with twice the tries found a path more than 0.1 eV lower, or one with no barrier, in 16, where barriers averaged 0.9 eV. Three slower ones hadn't ended, and neither search can find a mechanism that wasn't among its routes.", "On our structures, mostly of non-metals, VASP's single points repeated 133 of r²SCAN+rVV10's barriers to 0.008 eV on average (1% of their mean size), and 159 reaction energies to 0.012 eV (1%). A finer k-mesh moved such values by under 0.01 eV on average (under 1%), and by 0.17 eV at most.", "Energies are electronic ones, extrapolated to no smearing, with no zero-point, thermal or entropy terms and no spin–orbit coupling. They hold for this slab and coverage, and the slab's size wasn't varied for this case."], "doubts": ["Some of these results are doubtful; see the notes after them."], "reacting_bonds": {"site_and_mechanism": "at an OH bonded to one Si, whose proton is passed on by an OH bonded to one Si", "bonds_to_form": ["H97–N105", "Si102–O98", "H99–O96"], "bonds_to_break": ["O96–H97", "O98–H99"], "bonds_free_to_break_or_stay": ["Si102–N105"]}, "outcome": "Two saddles were found on the path.", "values": [{"quantity": "barrier, for a later part of the step", "definition": "The energy of saddle 2 less that of the adsorbed complex. It's the path's largest rise from a minimum to a later saddle. The path itself starts 0.36 eV above the latter, and no barrier between those two was calculated.", "eV": {"r²SCAN+rVV10": 0.61, "HSE06-D3(BJ)": 0.71, "rev-vdW-DF2": 0.64, "RPBE": 0.5, "ωB97M-V": 0.56}, "agreement": "The slab's 4 methods with dispersion span 0.15 eV, or 25% of r²SCAN+rVV10's value.", "zero_point_term_to_add_eV": {"r²SCAN+rVV10": 0.04}}, {"quantity": "saddle's energy from the gas, for a later part of the step", "definition": "The energy of saddle 2 less that of the reactants apart. It's negative where the saddle lies below the gas's level.", "eV": {"r²SCAN+rVV10": -0.66, "HSE06-D3(BJ)": -0.62, "rev-vdW-DF2": -0.55, "RPBE": 0.66, "ωB97M-V": -0.68}, "agreement": "The slab's 4 methods with dispersion agree on the sign, and span 0.13 eV, or 20% of r²SCAN+rVV10's value. RPBE, without dispersion, has the opposite sign to r²SCAN+rVV10."}, {"quantity": "reverse barrier, for a part of the step", "definition": "The energy of saddle 2 less that of the path's end. It's the largest such rise on the way back from the path's end.", "eV": {"r²SCAN+rVV10": 0.58, "HSE06-D3(BJ)": 0.66, "rev-vdW-DF2": 0.58, "RPBE": 1.01, "ωB97M-V": 0.61}, "agreement": "The slab's 4 methods with dispersion span 0.08 eV, or 14% of r²SCAN+rVV10's value.", "zero_point_term_to_add_eV": {"r²SCAN+rVV10": 0.07}}, {"quantity": "largest rise", "definition": "Each method's own largest rise from one state to a later one, between the reactants and the products, among the states that it calculated. In r²SCAN+rVV10 it's from the adsorbed complex to saddle 2.", "eV": {"r²SCAN+rVV10": 0.61, "HSE06-D3(BJ)": 0.71, "rev-vdW-DF2": 0.64, "RPBE": 0.66, "ωB97M-V": 0.56}, "agreement": "The slab's 4 methods with dispersion span 0.15 eV, or 25% of r²SCAN+rVV10's value.", "zero_point_term_to_add_eV": {"r²SCAN+rVV10": 0.04}}, {"quantity": "adsorption energy", "definition": "The energy of the adsorbed complex less that of the reactants apart. It's negative where the gas binds, before it reacts. Only places near the reacting sites were searched.", "eV": {"r²SCAN+rVV10": -1.26, "HSE06-D3(BJ)": -1.34, "rev-vdW-DF2": -1.2, "RPBE": 0.16, "ωB97M-V": -1.24}, "agreement": "The slab's 4 methods with dispersion agree on the sign, and span 0.14 eV, or 11% of r²SCAN+rVV10's value. RPBE, without dispersion, has the opposite sign to r²SCAN+rVV10."}, {"quantity": "reaction energy", "definition": "The energy of the products apart less that of the reactants apart. It's negative where the step releases energy. The surface after was relaxed from this path's end, and may not be in its lowest form.", "eV": {"r²SCAN+rVV10": -0.98, "HSE06-D3(BJ)": -1.05, "rev-vdW-DF2": -0.92, "RPBE": -0.57, "ωB97M-V": -1.02}, "agreement": "The slab's 4 methods with dispersion agree on the sign, and span 0.13 eV, or 13% of r²SCAN+rVV10's value. RPBE, without dispersion, has the same sign as r²SCAN+rVV10."}, {"quantity": "reaction energy to the lowest product found", "definition": "The same equation's energy, to the lowest product of a separate search over sites and conformers, which a learned potential proposed and DFT relaxed. No path to that product was calculated. This case's series take this value. Its route or site, before it relaxed: at an OH bonded to one Si, with that group's own hydrogen. In it O92 is bonded to Si71 and Si102; Si102 is bonded to H103, O92, N105 and N123.", "eV": {"r²SCAN+rVV10": -1.4, "HSE06-D3(BJ)": -1.47, "rev-vdW-DF2": -1.33, "RPBE": -0.75, "ωB97M-V": -1.36}, "agreement": "The slab's 4 methods with dispersion agree on the sign, and span 0.14 eV, or 10% of r²SCAN+rVV10's value. RPBE, without dispersion, has the same sign as r²SCAN+rVV10."}, {"quantity": "reaction energy before anything leaves", "definition": "The energy of the path's end less that of the reactants apart.", "eV": {"r²SCAN+rVV10": -1.23, "HSE06-D3(BJ)": -1.28, "rev-vdW-DF2": -1.13, "RPBE": -0.35, "ωB97M-V": -1.29}, "agreement": "The slab's 4 methods with dispersion agree on the sign, and span 0.16 eV, or 13% of r²SCAN+rVV10's value. RPBE, without dispersion, has the same sign as r²SCAN+rVV10."}, {"quantity": "desorption energy of what leaves", "definition": "The energy of the products apart less that of the path's end. It includes the surface's relaxation afterwards, and no barrier to it was searched for.", "eV": {"r²SCAN+rVV10": 0.25, "HSE06-D3(BJ)": 0.24, "rev-vdW-DF2": 0.21, "RPBE": -0.22, "ωB97M-V": 0.27}, "agreement": "The slab's 4 methods with dispersion agree on the sign, and span 0.06 eV, or 24% of r²SCAN+rVV10's value. RPBE, without dispersion, has the opposite sign to r²SCAN+rVV10.", "zero_point_term_to_add_eV": {"r²SCAN+rVV10": -0.03}}], "notes": ["No rate is given, since the barrier or the vibrations that were calculated don't support one."], "states": {"about": "All of these are r²SCAN+rVV10's, unless a key names another method. An atom's number is its place in the cell, and a bonded neighbour is any atom within about 1.3 times the sum of the covalent radii, which at a saddle can be a mere contact. Energies count from the surface before the step, with any arriving gas far away. An imaginary wavenumber is from DFT's curvature along a direction that the optimiser's model gave, so its size is a lower limit. Stiff vibrations are the harmonic ones above 1300 cm⁻¹, of the atoms around the reacting bonds alone. A slab's gap and edges are those of the whole thin slab at its k-points, surface states and underside included, so they aren't the material's own. Where a molecule has no bound empty level, its LUMO is a state of its box. The dipole is the whole cell's, and is positive where its positive end is on top.", "in_order": [{"state": "the surface before the step", "is": "a minimum", "lengths_Å": {"H99–O96": 1.69, "O96–H97": 0.97, "O98–H99": 0.98}, "stiff_vibrations_per_cm": [3475, 3637], "bonded_neighbours_Å": {"O96": "H97 0.97, Si72 1.63", "H97": "O96 0.97", "O98": "H99 0.98, Si74 1.59", "H99": "O98 0.98"}, "bader_charges_e": {"O96": -1.46, "H97": 0.64, "O98": -1.49, "H99": 0.66}, "gap_eV": {"r²SCAN+rVV10": 6.22, "HSE06-D3(BJ)": 7.34}, "band_edges_from_the_vacuum_eV": {"r²SCAN+rVV10": {"highest_filled": -8.15, "lowest_empty": -1.93}, "HSE06-D3(BJ)": {"highest_filled": -9.09, "lowest_empty": -1.75}}, "dipole_e_Å": -0.49}, {"state": "the arriving gas", "is": "a molecule of SiC₆H₁₉N₃", "lengths_Å": {"Si102–N105": 1.71}, "bonded_neighbours_Å": {"Si102": "H103 1.49, N105 1.71, N123 1.72, N114 1.72", "N105": "C106 1.45, C104 1.45, Si102 1.71"}, "bader_charges_e": {"Si102": 3.12, "N105": -1.54}, "homo_lumo_gap_eV": {"r²SCAN+rVV10": 4.7, "HSE06-D3(BJ)": 5.07}}, {"state": "the adsorbed complex", "is": "a minimum off the path, the lowest that was found with the gas whole, which may lie at another site", "energy_eV": -1.26, "lengths_Å": {"Si102–N105": 1.75, "N114–H101": 1.69, "N105–H93": 1.76}, "bonded_neighbours_Å": {"H93": "O92 0.99", "H101": "O100 1.00", "Si102": "H103 1.48, N123 1.69, N114 1.75, N105 1.75", "N105": "C106 1.46, C104 1.47, Si102 1.75", "N114": "C115 1.46, C113 1.46, Si102 1.75"}, "bader_charges_e": {"H93": 0.64, "H101": 0.63, "Si102": 3.11, "N105": -1.51, "N114": -1.53, "sum over the atoms from the gas": 0.16}, "gap_eV": {"r²SCAN+rVV10": 3.97, "HSE06-D3(BJ)": 4.86}, "dipole_e_Å": 0.02}, {"state": "the path's start", "is": "a minimum", "energy_eV": -0.9, "lengths_Å": {"H97–N105": 1.06, "Si102–O98": 2.92, "H99–O96": 1.4, "O96–H97": 1.69, "O98–H99": 1.05, "Si102–N105": 1.9}}, {"state": "saddle 1", "is": "a saddle", "energy_eV": -0.78, "lengths_Å": {"H97–N105": 1.03, "Si102–O98": 2.22, "H99–O96": 1.05, "O96–H97": 1.95, "O98–H99": 1.42, "Si102–N105": 1.94}, "angles_deg": {"O96–H97–N105": 163, "Si102–N105–H97": 105, "H99–O98–Si102": 105, "N105–Si102–O98": 78, "H97–O96–H99": 68, "O98–H99–O96": 168}, "imaginary_wavenumber_per_cm": 55, "bonded_neighbours_Å": {"O96": "H99 1.05, Si72 1.61", "H97": "N105 1.03", "O98": "Si74 1.59, Si102 2.22", "H99": "O96 1.05", "Si102": "H103 1.48, N114 1.72, N123 1.74, N105 1.94, O98 2.22", "N105": "H97 1.03, C106 1.48, C104 1.49, Si102 1.94"}, "bader_charges_e": {"O96": -1.53, "H97": 0.45, "O98": -1.58, "H99": 0.66, "Si102": 3.07, "N105": -1.28}, "gap_eV": {"r²SCAN+rVV10": 3.83, "HSE06-D3(BJ)": 4.67}, "dipole_e_Å": 0.32}, {"state": "intermediate 1", "is": "a minimum", "energy_eV": -0.78, "lengths_Å": {"H97–N105": 1.02, "Si102–O98": 2.03, "H99–O96": 1.02, "O96–H97": 1.98, "O98–H99": 1.51, "Si102–N105": 1.96}}, {"state": "saddle 2", "is": "a saddle", "energy_eV": -0.66, "lengths_Å": {"H97–N105": 1.01, "Si102–O98": 1.82, "H99–O96": 0.98, "O96–H97": 2.3, "O98–H99": 1.69, "Si102–N105": 2.2}, "angles_deg": {"O96–H97–N105": 136, "Si102–N105–H97": 99, "H99–O98–Si102": 104, "N105–Si102–O98": 76, "H97–O96–H99": 60, "O98–H99–O96": 160}, "imaginary_wavenumber_per_cm": 60, "bonded_neighbours_Å": {"O96": "H99 0.98, Si72 1.62", "H97": "N105 1.01", "O98": "Si74 1.61, Si102 1.82", "H99": "O96 0.98", "Si102": "H103 1.50, N114 1.72, N123 1.75, N105 2.20, O98 1.82", "N105": "H97 1.01, C106 1.47, C104 1.48, Si102 2.20"}, "bader_charges_e": {"O96": -1.5, "H97": 0.4, "O98": -1.65, "H99": 0.65, "Si102": 3.1, "N105": -1.15}, "gap_eV": {"r²SCAN+rVV10": 3.42, "HSE06-D3(BJ)": 4.27}, "dipole_e_Å": 0.08}, {"state": "the path's end", "is": "a minimum", "energy_eV": -1.23, "lengths_Å": {"H97–N105": 1.01, "Si102–O98": 1.69, "H99–O96": 0.97, "O96–H97": 2.59, "O98–H99": 1.79, "Si102–N105": 3.84}, "bonded_neighbours_Å": {"O96": "H99 0.97, Si72 1.62", "H97": "N105 1.01", "O98": "Si74 1.62, Si102 1.69", "H99": "O96 0.97", "Si102": "H103 1.49, O98 1.69, N123 1.69, N114 1.70", "N105": "H97 1.01, C106 1.45, C104 1.45"}, "bader_charges_e": {"O96": -1.5, "H97": 0.34, "O98": -1.67, "H99": 0.66, "Si102": 3.14, "N105": -1.03}, "gap_eV": {"r²SCAN+rVV10": 3.67, "HSE06-D3(BJ)": 4.59}, "dipole_e_Å": -0.21}, {"state": "the surface after the step", "is": "a minimum", "lengths_Å": {"Si102–O98": 1.69, "H99–O96": 0.97, "O98–H99": 1.76}, "stiff_vibrations_per_cm": [2208, 3526], "bonded_neighbours_Å": {"O96": "H99 0.97, Si72 1.62", "O98": "Si74 1.62, Si102 1.69", "H99": "O96 0.97", "Si102": "H103 1.48, O98 1.69, N123 1.69, N114 1.70"}, "bader_charges_e": {"O96": -1.5, "O98": -1.67, "H99": 0.66, "Si102": 3.14}, "gap_eV": {"r²SCAN+rVV10": 3.86, "HSE06-D3(BJ)": 4.75}, "band_edges_from_the_vacuum_eV": {"r²SCAN+rVV10": {"highest_filled": -5.49, "lowest_empty": -1.63}, "HSE06-D3(BJ)": {"highest_filled": -6.17, "lowest_empty": -1.42}}, "dipole_e_Å": -0.27}, {"state": "the leaving gas", "is": "a molecule of C₂H₇N", "lengths_Å": {"H97–N105": 1.01}, "bonded_neighbours_Å": {"H97": "N105 1.01", "N105": "H97 1.01, C104 1.45, C106 1.45"}, "bader_charges_e": {"H97": 0.34, "N105": -1.03}, "homo_lumo_gap_eV": {"r²SCAN+rVV10": 5.15, "HSE06-D3(BJ)": 5.6}}]}, "structures": {"about": "Positions in Å of the reacting groups and the atoms that hold them, with the vacuum along +z. The slab is periodic in its plane, so two bonded atoms may be printed a cell apart. The minima and saddles are r²SCAN+rVV10's.", "the path's start": "Si72 8.23 6.43 14.75; Si74 7.46 1.87 14.83; O96 8.33 5.18 15.73; H97 7.03 5.13 16.81; O98 7.62 2.87 16.07; H99 7.96 3.83 15.82; Si102 4.97 3.85 16.81; H103 5.27 3.99 15.37; C104 5.70 6.34 17.80; N105 6.29 4.99 17.56; C106 7.02 4.54 18.76; H107 4.99 6.29 18.62; H108 5.21 6.69 16.90; H109 6.51 7.03 18.03; H110 7.71 3.75 18.48; H111 6.32 4.18 19.52; H112 7.59 5.38 19.16; C113 5.94 1.53 18.20; N114 4.90 2.36 17.62; C115 3.67 1.57 17.45; H116 6.92 1.99 18.11; H117 5.99 0.57 17.67; H118 5.73 1.32 19.25; H119 3.87 0.69 16.83; H120 2.89 2.16 16.98; H121 3.31 1.23 18.42; C122 2.68 4.58 18.24; N123 3.45 4.60 17.01; C124 2.88 5.46 16.00; H125 3.15 3.92 18.97; H126 1.66 4.22 18.05; H127 2.60 5.58 18.67; H128 2.82 6.50 16.34; H129 3.47 5.43 15.08; H130 1.86 5.14 15.76", "saddle 1": "Si72 8.28 6.36 14.71; Si74 7.37 1.95 14.87; O96 8.48 5.04 15.62; H97 7.07 5.15 16.96; O98 7.24 2.97 16.08; H99 7.95 4.14 15.69; Si102 5.20 3.67 16.61; H103 5.32 4.05 15.19; C104 5.63 6.17 17.96; N105 6.32 4.90 17.61; C106 6.99 4.32 18.80; H107 4.88 5.97 18.72; H108 5.17 6.58 17.07; H109 6.37 6.87 18.34; H110 7.67 3.55 18.48; H111 6.23 3.90 19.47; H112 7.53 5.11 19.33; C113 5.96 1.28 18.01; N114 4.98 2.16 17.41; C115 3.70 1.47 17.30; H116 6.96 1.69 17.97; H117 5.98 0.31 17.49; H118 5.70 1.08 19.06; H119 3.84 0.53 16.75; H120 2.97 2.07 16.75; H121 3.29 1.23 18.29; C122 2.88 4.34 18.09; N123 3.64 4.40 16.86; C124 3.02 5.26 15.89; H125 3.39 3.73 18.84; H126 1.88 3.90 17.92; H127 2.71 5.34 18.51; H128 2.92 6.30 16.25; H129 3.59 5.28 14.96; H130 2.00 4.92 15.65", "saddle 2": "Si72 8.27 6.41 14.71; Si74 7.36 1.91 14.86; O96 8.48 5.07 15.59; H97 7.61 4.30 17.59; O98 7.12 2.87 16.13; H99 7.88 4.29 15.60; Si102 5.44 3.41 16.58; H103 5.12 3.41 15.12; C104 6.54 5.81 18.36; N105 6.73 4.37 18.08; C106 6.89 3.61 19.33; H107 5.74 5.94 19.08; H108 6.28 6.33 17.44; H109 7.46 6.24 18.77; H110 7.26 2.62 19.11; H111 5.92 3.52 19.83; H112 7.59 4.12 20.01; C113 5.69 0.90 17.90; N114 4.90 2.03 17.47; C115 3.48 1.72 17.47; H116 6.75 1.06 17.72; H117 5.39 -0.01 17.36; H118 5.55 0.71 18.97; H119 3.28 0.82 16.87; H120 2.90 2.54 17.06; H121 3.12 1.52 18.49; C122 3.60 4.91 18.13; N123 4.24 4.65 16.86; C124 3.62 5.41 15.80; H125 4.04 4.30 18.92; H126 2.53 4.66 18.08; H127 3.67 5.97 18.42; H128 3.74 6.49 15.96; H129 4.07 5.17 14.84; H130 2.54 5.20 15.74", "the path's end": "Si72 8.28 6.35 14.71; Si74 7.35 1.90 14.85; O96 8.53 4.97 15.52; H97 9.05 4.19 17.93; O98 6.97 2.86 16.09; H99 7.82 4.41 15.88; Si102 5.38 3.23 16.54; H103 4.57 2.73 15.40; C104 8.67 5.98 18.81; N105 8.35 4.59 18.55; C106 8.29 3.80 19.77; H107 7.87 6.43 19.39; H108 8.74 6.53 17.86; H109 9.61 6.12 19.37; H110 8.15 2.75 19.52; H111 7.42 4.12 20.36; H112 9.18 3.90 20.41; C113 5.85 1.23 18.42; N114 5.17 2.45 18.03; C115 3.93 2.66 18.77; H116 6.82 1.16 17.92; H117 5.27 0.33 18.17; H118 6.03 1.22 19.50; H119 3.23 1.82 18.63; H120 3.44 3.57 18.45; H121 4.14 2.74 19.84; C122 5.25 5.69 17.82; N123 5.01 4.87 16.64; C124 4.23 5.56 15.62; H125 5.82 5.12 18.55; H126 4.30 6.02 18.26; H127 5.83 6.58 17.55; H128 4.74 6.48 15.30; H129 4.09 4.92 14.75; H130 3.24 5.84 16.00"}, "notes_on_the_results": {"doubts": ["At the path's start O96–H97 parted already. No saddle was located for that, and one may lie higher.", "Another proposed path, which might be lower, came to nothing in DFT. The path has a hump, at which no saddle was found."]}, "run_times": ["search for the step's paths with the learned potential PET-MAD and D3(BJ) (130 atoms): 5,458 s on 16 vCPUs (AMD EPYC).", "first guesses at the step's saddles with the learned potential PET-MAD and D3(BJ) (130 atoms): 527 s on 16 vCPUs (AMD EPYC).", "searches for saddles and their ends with a learned potential, and not DFT, 3 runs (130 atoms): 38 to 234 s each on one shared H100.", "turning groups about their bonds, with no energies: 2 s on 4 vCPUs (AMD EPYC).", "relaxations with a learned potential, and not DFT, 2 runs (120 to 130 atoms): 43 to 52 s each on one shared H100.", "checks of the proposed structures with the learned potential PET-MAD and D3(BJ), 2 runs (130 atoms): 73 to 477 s each on 8 vCPUs (AMD EPYC, Intel Xeon).", "r²SCAN+rVV10 relaxation in our DFT code, with the learned potential PET-MAD choosing the steps, 10 runs (101 to 130 atoms): 30 to 155 s each on 16 vCPUs (AMD EPYC).", "r²SCAN+rVV10 single point in our DFT code, with a search for lower electronic states, 15 runs (101 to 130 atoms): 40 to 80 s each on 16 vCPUs (AMD EPYC).", "r²SCAN+rVV10 relaxation of a molecule in our DFT code, with the learned potential PET-MAD choosing the steps, 3 runs (10 to 29 atoms): 26 to 43 s each on 8 vCPUs (AMD EPYC).", "r²SCAN+rVV10 single point of a molecule in our DFT code, with a search for lower electronic states, 3 runs (10 to 29 atoms): 25 to 45 s each on 8 vCPUs (AMD EPYC, Intel Xeon).", "r²SCAN+rVV10 search for saddles and their ends in our DFT code, with the learned potential PET-MAD choosing the steps, 2 runs (130 atoms): 1,168 to 5,200 s each on 16 vCPUs (AMD EPYC, Intel Xeon).", "search for the lowest product with the learned potential PET-MAD and D3(BJ) (130 atoms): 811 s on 16 vCPUs (AMD EPYC).", "rev-vdW-DF2 single point in our DFT code, with a search for lower electronic states, 2 runs (101 to 120 atoms): 30 to 52 s each on 16 vCPUs (AMD EPYC).", "RPBE single point in our DFT code, with a search for lower electronic states, 2 runs (101 to 120 atoms): 18 to 32 s each on 16 vCPUs (AMD EPYC).", "HSE06-D3(BJ) single point in our DFT code, with a search for lower electronic states, 2 runs (101 to 120 atoms): 15 to 20 s each on one H200.", "ωB97M-V single point in our DFT code, with a search for lower electronic states, 2 runs (101 to 120 atoms): 30 to 33 s each on one H200.", "rev-vdW-DF2 single point of a molecule in our DFT code, with a search for lower electronic states, 2 runs (10 to 29 atoms): 20 to 37 s each on 8 vCPUs (AMD EPYC).", "RPBE single point of a molecule in our DFT code, with a search for lower electronic states, 2 runs (10 to 29 atoms): 25 to 26 s each on 8 vCPUs (AMD EPYC, Intel Xeon).", "HSE06-D3(BJ) single point of a molecule in our DFT code, with a search for lower electronic states (29 atoms): 10 s on one H200.", "ωB97M-V single point of a molecule in our DFT code, with a search for lower electronic states (29 atoms): 14 s on one H200.", "HSE06-D3(BJ) single point of a molecule in our DFT code, with a search for lower electronic states (10 atoms): 56 s on 8 vCPUs (Intel Xeon).", "ωB97M-V single point of a molecule in our DFT code, with a search for lower electronic states (10 atoms): 90 s on 8 vCPUs (AMD EPYC).", "rev-vdW-DF2 single points on 5 structures in our DFT code, with a search for lower electronic states (130 atoms): 261 s on 16 vCPUs (AMD EPYC).", "RPBE single points on 5 structures in our DFT code, with a search for lower electronic states (130 atoms): 158 s on 16 vCPUs (AMD EPYC).", "HSE06-D3(BJ) single points on 5 structures in our DFT code, with a search for lower electronic states (130 atoms): 59 s on one H200.", "ωB97M-V single points on 5 structures in our DFT code, with a search for lower electronic states (130 atoms): 126 s on one H100.", "r²SCAN+rVV10 force constants by finite differences in our DFT code, 6 runs (101 to 130 atoms): 220 to 1,657 s each on 16 vCPUs (AMD EPYC, Intel Xeon).", "r²SCAN+rVV10 force constants by finite differences in our DFT code, 2 runs (10 to 29 atoms): 210 to 836 s each on 8 vCPUs (AMD EPYC)."]}